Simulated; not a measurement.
{"formula": "PdC6N2H18Cl2", "space_group": "C2/m", "property": "orbital make-up of the electronic states", "method": {"name": "r²SCAN+rVV10, with Löwdin's projections of the states", "program": "our DFT code", "known_error": "In our tests on 61 crystals, our DFT code and VASP agreed within 0.05 eV on a centre and 1 point on a share nine times in ten, but another choice of orbitals often changes a share by 10 to 60% of itself, and typically moves a centre by 0.1 eV, or by 0.3 for an early metal's d and 0.7 for a metal's p."}, "notes": ["Our DFT code projects the states on free atoms' orbitals, made orthogonal by Löwdin's method, and our own script averages over energy, so counts and shares are approximate.", "A shell's centre is the mean energy of the middle 80% of its filled states, over all its element's atoms, and its marks are the means around their 10% and 90% points. Its count includes its share of the bonds, so a formally empty shell has one too.", "Energies are from the valence-band top, and states are counted down to −12 eV. A shell may have gaps between its marks, so its centre is a mean and needn't be a level. Weight in a distant band can pull a mark far out, and the centre too.", "The shares of the highest filled and the lowest empty state are means over any states that are degenerate with them. Those within 0.3 eV can differ, since a flatter band nearby can outweigh that state.", "The rest of the states lies in shells that aren't named, such as most elements' outer s, or in no orbital, as between the atoms. Most metals' empty p shells aren't projected on, so their neighbours' counts and shares take in part of that weight.", "The remaining notes are on the crystal's structure and ground state.", "In a crystal of molecules, the gap in r²SCAN+rVV10 was typically 35 to 45% narrower than by G₀W₀ in our tests."], "caution": "Some of these results are doubtful; see the notes after them.", "structure": {"cell": {"a": 8.785, "b": 8.177, "c": 7.469, "beta": 92.6}, "sites": [["N", "4i", 0.1951, 0, 0.8613], ["H", "4i", 0.3711, 0, 0.2804], ["H", "8j", 0.0953, 0.1079, 0.6323], ["H", "8j", 0.1225, 0.3928, 0.4022], ["H", "8j", 0.2019, 0.1076, 0.3192], ["H", "8j", 0.2399, 0.4006, 0.1021], ["Pd", "2a", 0, 0, 0], ["C", "4i", 0.1645, 0, 0.6655], ["C", "4i", 0.2695, 0, 0.359], ["C", "4i", 0.3084, 0, 0.5596], ["Cl", "4g", 0, 0.2816, 0]], "relaxed_in": "r²SCAN+rVV10", "starting_structure": "a measured one from the Crystallography Open Database"}, "values": {"filled_shells": {"N 2p": {"electrons_per_atom": 4.0, "centre_eV": -5.97, "lower_mark_eV": -9.2, "upper_mark_eV": -2.0}, "H 1s": {"electrons_per_atom": 0.7, "centre_eV": -5.43, "lower_mark_eV": -10.8, "upper_mark_eV": -2.7}, "Pd 4d": {"electrons_per_atom": 8.8, "centre_eV": -1.29, "lower_mark_eV": -4.5, "upper_mark_eV": -0.1}, "C 2p": {"electrons_per_atom": 3.1, "centre_eV": -4.76, "lower_mark_eV": -8.3, "upper_mark_eV": -2.6}, "Cl 3p": {"electrons_per_atom": 5.5, "centre_eV": -2.07, "lower_mark_eV": -3.9, "upper_mark_eV": -0.4}}, "shares_within_0.3_eV_of_the_valence_band_top_percent": {"Pd 4d": 66, "Cl 3p": 23, "N 2p": 2, "C 2p": 2, "H 1s": 1, "the rest": 6}, "shares_within_0.3_eV_of_the_conduction_band_bottom_percent": {"Pd 4d": 46, "Cl 3p": 22, "N 2p": 17, "C 2p": 1, "H 1s": 1, "the rest": 12}, "shares_of_the_highest_filled_state_percent": {"Pd 4d": 57, "Cl 3p": 39, "N 2p": 2, "H 1s": 1, "the rest": 1}, "shares_of_the_lowest_empty_state_percent": {"Pd 4d": 48, "Cl 3p": 19, "N 2p": 16, "C 2p": 1, "H 1s": 1, "the rest": 14}}, "ground_state": {"method": "r²SCAN+rVV10", "program": "our DFT code", "energy_above_hull_meV_per_atom": 90, "magnetic_order": "none"}, "notes_on_the_results": {"notes": ["What a shell has below the lowest energy that is counted, as in the 2s bands of N, O and F, is left out, so its count can be short. That limit may run through a band here, so the marks and centres of H 1s may depend on it.", "The remaining notes are on the crystal's structure and ground state.", "Its volume ends 6% smaller than in the measured structure from which it began. The calculation leaves out thermal and zero-point expansion."]}, "run_times": {"this_property": ["Our DFT code, r²SCAN+rVV10 single point with density of states (29 atoms, 100 k-points, 800-point k-mesh for the density of states): 25 s on 16 vCPUs (AMD EPYC)."]}}